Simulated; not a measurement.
{"formula": "Nd3Ga3Ge2O10S3", "space_group": "P-62c", "property": "the gap and the moments in a hybrid functional", "method": {"name": "a hybrid functional, starting from the crystal as relaxed in r²SCAN", "program": "dft", "settings": {"hybrid": "r2SCANh"}, "run_in": "r²SCANh", "as_run": ["The DFT code calculated the crystal as relaxed in r²SCAN, with no atom moved, in r²SCANh, which has 10% exact exchange at every range, with the rest of exchange and correlation from r²SCAN."], "in_general": "Bands and any moments are made self-consistent in the hybrid from the ground state's magnetic order, with atoms held and without spin–orbit coupling. The less a crystal screens, the more exact exchange it needs. In our tests against 125 nonmagnetic solids' measured gaps, HSE06 was mostly nearer where PBE0 gave under 5 eV, which averaged 0.5 too wide. PBE0 was nearer above. Beyond 6.5 eV both fell short. The DFT code gives the levels and the moments, and our own scripts find the band edges among them.", "caveats": ["The 4f electrons of Nd are held in the core, so these bands lack their levels, some of which may really lie inside a gap.", "The starting structure is from Yan et al., Dalton Transactions, 2025, doi:10.1039/d5dt01100k, with one misprinted coordinate corrected.", "Our PAW files hold the 4f electrons of Nd in the core, as those of a trivalent ion, so its 4f moments and levels are left out unless a method treats that shell by name."]}, "notes": ["The DFT code calculated the crystal as relaxed in r²SCAN, with no atom moved, in r²SCANh, which has 10% exact exchange at every range, with the rest of exchange and correlation from r²SCAN.", "The 4f electrons of Nd are held in the core, so these bands lack their levels, some of which may really lie inside a gap."], "structure": {"cell": {"a": 10.06, "c": 7.357}, "sites": [["Nd", "6h", 0.0305, 0.3857, 0.25], ["Ga", "6g", 0.8096, 0, 0], ["Ge", "4f", "1/3", "2/3", 0.0065], ["O", "2c", "1/3", "2/3", 0.25], ["O", "6g", 0.1778, 0, 0], ["O", "12i", 0.159, 0.5034, 0.5371], ["S", "6h", 0.0203, 0.6917, 0.25]], "relaxed_in": "r²SCAN", "starting_structure": "a measured one, from a paper's table"}, "values": {"band_gap_by_r²SCANh_in_eV": 4.52}, "notes_on_the_results": {"notes": ["Band gap (r²SCANh): 4.52 eV. Whether it is direct is left open, since the calculated cell is nearly 2 copies of a smaller one, whose bands it folds together. r²SCAN's own gap is 3.77 eV."]}, "run_times": {"this_calculation": ["r²SCANh single point with band energies (42 atoms, 12 k-points, bands at 4 k-points): 5.4 min on 16 vCPUs (Intel Xeon)."]}}